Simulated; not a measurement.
{"formula": "Y2Cu2O2SeS", "space_group": "P4mm", "property": "effective masses", "method": {"name": "r²SCAN without spin–orbit coupling or phonons, as the bare bands' conductivity masses, averaged over each edge's carriers at 300 K", "program": "The DFT code and BoltzTraP2 26.3.1", "known_error": "In our tests against HSE06 with spin–orbit coupling, r²SCAN's mean masses were 8% off for the electrons of 12 semiconductors and 13% off for the holes of nine, which were mostly too light."}, "notes": ["A carrier's mass is the harmonic mean over directions.", "The distance to the next band is the least at one k-point, among the states within 0.1 eV of the edge.", "The remaining notes are on the crystal's structure and ground state.", "r²SCAN puts Cu's and Ag's filled d levels too high, so such a compound's gap is typically 0.6 to 1.1 eV too narrow, and can close."], "structure": {"cell": {"a": 3.842, "c": 8.544}, "sites": [["Y", "1a", 0, 0, 0], ["Y", "1b", 0.5, 0.5, 0.2635], ["Cu", "2c", 0.5, 0, 0.6544], ["O", "2c", 0.5, 0, 0.1316], ["Se", "1a", 0, 0, 0.46], ["S", "1b", 0.5, 0.5, 0.8146]], "relaxed_in": "r²SCAN", "starting_structure": "a calculated one from the Open Quantum Materials Database"}, "values": {"electron_mass_mₑ": 0.38, "electron_masses_by_direction_mₑ": {"in the ab plane": 0.32, "along c": 0.57}, "electron_density_of_states_mass_mₑ": 0.37, "effective_density_of_conduction_states_at_300_K_per_cm3": 5.6e+18, "conduction_bottom_at": "Γ", "distance_to_the_next_conduction_band_eV": 0.55, "hole_mass_mₑ": 1.0, "hole_masses_by_direction_mₑ": {"in the ab plane": 0.74, "along c": 3.6}, "hole_density_of_states_mass_mₑ": 2.8, "effective_density_of_valence_states_at_300_K_per_cm3": 1.2e+20, "valence_top_at": "Γ", "distance_to_the_next_valence_band_eV": 0.0}, "ground_state": {"method": "r²SCAN", "program": "dft", "energy_above_hull_meV_per_atom": 42, "magnetic_order": "none"}, "notes_on_the_results": {"notes": ["Two bands meet at the valence top."]}, "run_times": {"this_property": ["r²SCAN single point with band energies, 4 runs (8 atoms, 72 k-points): from 7 s (bands at 1 k-point) to 26 s (bands at 232 k-points) on 4 vCPUs (AMD EPYC), summing to 62 s.", "r²SCAN single point with band energies, 3 runs (8 atoms, 72 k-points): from 10 s (bands at 249 k-points) to 14 s (bands at 320 k-points) on 16 vCPUs (AMD EPYC), summing to 38 s.", "BoltzTraP2, band interpolation and Boltzmann transport (8 atoms, 3 bands, 620 irreducible k-points): 18 s on 4 vCPUs (AMD EPYC).", "Together these used 15 vCPU-minutes."]}}